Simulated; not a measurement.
{"formula": "Na6MgS4", "space_group": "P6_3mc", "property": "relaxed structure and formation energy", "method": {"name": "r²SCAN", "program": "dft", "known_error": "On compounds other than oxides and halides in our tests, it missed measured formation enthalpies by 0.06 eV per atom and volumes by 1.6% on average. Its competing phases and elements may have used any of our builds. Put on one zero, their energies agreed within 0.13 meV per atom in nine of ten, but about one magnetic run in fifty ended in another state."}, "notes": ["A learned potential took the relaxation's first steps, and DFT finished it. No distortion of lower symmetry was looked for, except any that an order of spins or orbitals brings, so the crystal may be unstable against one.", "The hull is built from a list of measured and predicted phases of these elements, in the same method. Most of those were relaxed by a learned potential and then loosely by DFT, which in a few left the potential's cell as it was.", "A label such as Na1 counts that element's sites, in the structure's order.", "The formation energy is relative to bcc Na, hcp Mg and orthorhombic S₈.", "Our list of phases has no other structure of this formula, so none was compared.", "The gap in r²SCAN is typically 20 to 30% too narrow, by our tests."], "structure": {"cell": {"a": 9.001, "c": 6.933}, "sites": [["Na", "6c", 0.146, 0.854, 0], ["Na", "6c", 0.467, 0.533, 0.3301], ["Mg", "2b", "1/3", "2/3", 0.713], ["S", "2b", "1/3", "2/3", 0.0632], ["S", "6c", 0.1856, 0.8144, 0.6041]], "relaxed_in": "r²SCAN", "before_relaxation": {"source": "a guess, made by putting other elements into another crystal's structure, and relaxing or resizing it with learned potentials", "space_group": "P6_3mc", "cell": {"a": 9.004, "c": 6.943}, "sites": [["Na", "6c", 0.1472, 0.8528, 0], ["Na", "6c", 0.4671, 0.5329, 0.3292], ["Mg", "2b", "1/3", "2/3", 0.7132], ["S", "2b", "1/3", "2/3", 0.0628], ["S", "6c", 0.186, 0.814, 0.603]]}}, "values": {"formation_energy_eV_per_atom": -1.357, "energy_above_hull_meV_per_atom": 0, "cohesive_energy_eV_per_atom": 3.17, "band_gap_eV": 3.17, "gap_is_direct": true, "least_direct_gap_eV": 3.17, "density_g_per_cm3": 1.98, "volume_Å3_per_atom": 22.11, "magnetic_order": "none", "dimensions_of_bonding": 3, "is_polar": true, "nearest_neighbours_Å": {"Mg–S": 2.42, "Na–S": 2.74}, "neighbours": {"Na1": "4 S (2 at 2.74, 1 at 2.81 and 1 at 2.95 Å) [NaS₄, with angles of 86, 105, 109 and 133°]", "Na2": "5 S (1 at 2.79, 2 at 2.91 and 2 at 3.21 Å) and 1 Mg at 3.22 Å [1 more S at 3.51 Å]", "Mg": "4 S (3 at 2.42 and 1 at 2.43 Å) [MgS₄ tetrahedron]", "S1": "1 Mg at 2.43 Å and 6 Na (3 at 2.79 and 3 at 2.95 Å)", "S2": "1 Mg at 2.42 Å and 7 Na at 2.74 to 3.21 Å"}, "shortest_distances_of_other_pairs_Å": {"Na–Na": 3.24}, "lowest_mixture_of_other_formulas": [{"formula": "Na14Mg2S9", "space_group": "P-3", "share_of_atoms": 0.947, "formation_energy_eV_per_atom": -1.347, "structure_is_from": "Alexandria"}, {"formula": "Na2Mg2S3", "space_group": "C2/c", "share_of_atoms": 0.053, "formation_energy_eV_per_atom": -1.517, "structure_is_from": "OQMD"}], "energy_above_that_mixture_meV_per_atom": -1}, "notes_on_the_results": {"notes": ["Through its 4 S, Na1 shares edges with 4 Na and 1 Mg, and corners with 15 Na (Na–S–Na 92 to 152°) and 2 Mg. Through its 5 S, Na2 shares edges with 8 Na and 2 Mg, and corners with 13 Na (Na–S–Na 114 to 152°) and 1 Mg. Through its 4 S, Mg shares edges with 9 Na, and corners with 9 Na.", "The relaxed crystal is itself among the listed phases, one built by analogy with a form of Na₆ZnS₄.", "No moments survive from a start with parallel spins.", "The band gap is direct, at Γ."]}, "run_times": {"relaxation_and_ground_state": ["The learned potential PET-MAD, first guess at the structure, which DFT may not use (22 atoms): 8 s on 4 vCPUs (Intel Xeon).", "r²SCAN single point, 2 runs (22 atoms): 28 s (96 k-points) and 44 s (36 k-points, spin-polarised) on 4 vCPUs (Intel Xeon).", "r²SCAN relaxation (22 atoms, 36 k-points, 4 steps): 11 s on 16 vCPUs (Intel Xeon).", "r²SCAN single point with band energies (22 atoms, 36 k-points, bands at 40 k-points): 14 s on 16 vCPUs (Intel Xeon).", "r²SCAN single point with band energies (22 atoms, 36 k-points, bands at 3 k-points): 17 s on 4 vCPUs (Intel Xeon).", "Together these used 13 vCPU-minutes."]}}